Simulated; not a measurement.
{"formula": "Tl6SeI4", "space_group": "P4/mnc", "property": "the gap and the moments in a hybrid functional", "method": {"name": "a hybrid functional, starting from the crystal as relaxed in r²SCAN+rVV10", "program": "dft", "settings": {"hybrid": "PBE0"}, "run_in": "PBE0", "as_run": ["The DFT code calculated the crystal as relaxed in r²SCAN+rVV10, with no atom moved, in PBE0, which has 25% exact exchange at every range, with the rest of exchange and correlation from PBE."], "in_general": "Bands and any moments are made self-consistent in the hybrid from the ground state's magnetic order, with atoms held and without spin–orbit coupling. The less a crystal screens, the more exact exchange it needs. In our tests against 125 nonmagnetic solids' measured gaps, HSE06 was mostly nearer where PBE0 gave under 5 eV, which averaged 0.5 too wide. PBE0 was nearer above. Beyond 6.5 eV both fell short. The DFT code gives the levels and the moments, and our own scripts find the band edges among them.", "caveats": ["Spin–orbit coupling, which is left out, may narrow this gap. In our tests on 202 insulators with thallium, pooled over methods from PBE and r²SCAN to hybrids and G₀W₀, it took 0.15 eV off the gap in the median, and up to 1.0."]}, "notes": ["The DFT code calculated the crystal as relaxed in r²SCAN+rVV10, with no atom moved, in PBE0, which has 25% exact exchange at every range, with the rest of exchange and correlation from PBE."], "values": {"band_gap_by_PBE0_in_eV": 2.51}, "structure": {"cell": {"a": 9.126, "c": 9.696}, "sites": [["Tl", "4e", 0, 0, 0.3064], ["Tl", "8h", 0.1106, 0.3181, 0], ["Se", "2a", 0, 0, 0], ["I", "8g", 0.1632, 0.6632, 0.25]], "relaxed_in": "r²SCAN+rVV10", "starting_structure": "a measured one from the Crystallography Open Database"}, "notes_on_the_results": {"notes": ["Band gap (PBE0): 2.51 eV, direct, at Γ. Spin–orbit coupling, which is left out, may narrow this gap. In our tests on 202 insulators with thallium, pooled over methods from PBE and r²SCAN to hybrids and G₀W₀, it took 0.15 eV off the gap in the median, and up to 1.0. r²SCAN+rVV10's own gap is 1.67 eV, and direct."]}, "run_times": {"this_calculation": ["PBE0 single point with band energies (22 atoms, 3×3×3 k-mesh, bands at 2 k-points): 79 s on 32 vCPUs (AMD EPYC)."]}}